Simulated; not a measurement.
{"formula": "ZrVO4", "space_group": "P2/c", "property": "orbital make-up of the electronic states", "method": {"name": "r²SCAN+U (U = 1 eV on V), with Löwdin's projections of the states", "program": "our DFT code", "known_error": "In our tests on eleven compounds of Cr to Ni, VASP's U, which acts on other orbitals than our DFT code's, gave the d states 1 to 9 points more of the valence edge, in one made the lowest empty state another band's, and moved the d states' centre up by up to 0.4 eV and the anion's p down by up to 0.6 in the five where those were compared, while another choice of orbitals often changes a share by 10 to 60% of itself."}, "notes": ["Our DFT code projects the states on free atoms' orbitals, made orthogonal by Löwdin's method, and our own script averages over energy, so counts and shares are approximate.", "A shell's centre is the mean energy of the middle 80% of its filled states, over all its element's atoms, and its marks are the means around their 10% and 90% points. Its count includes its share of the bonds, so a formally empty shell has one too.", "What a shell has below the lowest energy that is counted, as in the 2s bands of N, O and F, is left out, so its count can be short.", "Energies are from the valence-band top, and states are counted down to −12 eV. A shell may have gaps between its marks, so its centre is a mean and needn't be a level. Weight in a distant band can pull a mark far out, and the centre too.", "The U lowers the filled states of the shell that it acts on and raises the empty ones, so these figures depend on its size.", "The shares of the highest filled and the lowest empty state are means over any states that are degenerate with them. Those within 0.3 eV can differ, since a flatter band nearby can outweigh that state.", "The rest of the states lies in shells that aren't named, such as most elements' outer s, or in no orbital, as between the atoms. Most metals' empty p shells aren't projected on, so their neighbours' counts and shares take in part of that weight.", "The remaining notes are on the crystal's structure and ground state.", "r²SCAN+U can choose the wrong magnetic order, or give one to a crystal that really has none.", "A U can give moments to a compound with one d electron that really has none, as it does the metal SrVO₃, and VO₂, whose ions really pair."], "caution": "The crystal's structure or ground state is in some doubt; see the notes after the results.", "structure": {"cell": {"a": 4.865, "b": 5.153, "c": 5.022, "beta": 97}, "sites": [["Zr", "2e", 0, 0.2387, 0.25], ["V", "2f", 0.5, 0.6963, 0.25], ["O", "4g", 0.2377, 0.0811, 0.5958], ["O", "4g", 0.2548, 0.4345, 0.9836]], "relaxed_in": "r²SCAN+U (U = 1 eV on V)", "starting_structure": "a calculated one from the Alexandria database"}, "values": {"filled_shells": {"Zr 4d": {"electrons_per_atom": 1.7, "centre_eV": -4.83, "lower_mark_eV": -6.3, "upper_mark_eV": -2.5}, "V 3d": {"electrons_per_atom": 2.9, "centre_eV": -3.65, "lower_mark_eV": -6.1, "upper_mark_eV": -0.2}, "O 2p": {"electrons_per_atom": 4.9, "centre_eV": -3.95, "lower_mark_eV": -6.0, "upper_mark_eV": -2.0}}, "shares_within_0.3_eV_of_the_valence_band_top_percent": {"V 3d": 70, "O 2p": 24, "Zr 4d": 4, "the rest": 2}, "shares_within_0.3_eV_of_the_conduction_band_bottom_percent": {"V 3d": 76, "O 2p": 17, "Zr 4d": 5, "the rest": 2}, "shares_of_the_highest_filled_state_percent": {"V 3d": 66, "O 2p": 31, "Zr 4d": 2, "the rest": 2}, "shares_of_the_lowest_empty_state_percent": {"V 3d": 81, "O 2p": 10, "Zr 4d": 7, "the rest": 2}}, "ground_state": {"method": "r²SCAN+U", "program": "our DFT code", "energy_above_hull_meV_per_atom": 2, "magnetic_order": "antiferromagnetic"}, "notes_on_the_results": {"notes": ["The remaining notes are on the crystal's structure and ground state.", "The electrons with a U may settle in several states, and this is the lowest that a search found in this cell."]}, "run_times": {"this_property": ["Our DFT code, r²SCAN+U single point with density of states (24 atoms, 75 k-points, 726-point k-mesh for the density of states, spin-polarised): 47 s on 16 vCPUs (AMD EPYC)."]}}